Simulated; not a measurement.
{"formula": "KTl2TbCl6", "space_group": "P2_1/c", "property": "relaxed structure and formation energy", "method": {"name": "r²SCAN+rVV10", "program": "Our DFT code, and our DFT code for spin–orbit coupling"}, "notes": ["A learned potential took the relaxation's first steps, and DFT finished it. No distortion of lower symmetry was looked for, except any that an order of spins or orbitals brings, so the crystal may be unstable against one.", "The values with spin–orbit coupling rest on a further run, with no atom moved. All the others leave it out. In our tests on six compounds, our DFT code and VASP differed by 0.01 eV per atom on average in the coupling's effect on the formation energy.", "The hull is built from a list of measured and predicted phases of these elements, in the same method. Most of those were relaxed by a learned potential and then loosely by DFT, which in a few left the potential's cell as it was.", "A label such as Cl1 counts that element's sites, in the structure's order.", "Our list of phases has no other structure of this formula, so none was compared.", "Tb is calculated as trivalent, with its 4f electrons held in the core, so their moment and levels are left out. Its PAW file is pslibrary's, regenerated with an added f projector that was set by agreement with VASP.", "The gap in r²SCAN+rVV10 is usually too narrow, but the 4f levels that are left out, above all Pr's and Tb's, can really lie inside a wide gap, and make the real one narrower still.", "With spin–orbit coupling a gap in r²SCAN+rVV10 is usually too narrow, so it needn't be nearer the real one than the gap without."], "structure": {"cell": {"a": 7.139, "b": 8.081, "c": 12.381, "beta": 121.58}, "sites": [["K", "2a", 0, 0, 0], ["Tl", "4e", 0.2068, 0.0848, 0.7437], ["Tb", "2d", 0.5, 0, 0.5], ["Cl", "4e", 0.1449, 0.164, 0.4554], ["Cl", "4e", 0.2765, 0.7185, 0.4324], ["Cl", "4e", 0.3955, 0.0514, 0.2637]], "relaxed_in": "r²SCAN+rVV10", "before_relaxation": {"source": "a calculated one from the Alexandria database", "space_group": "P2_1/c", "cell": {"a": 7.484, "b": 8.14, "c": 13.011, "beta": 123.17}, "sites": [["K", "2a", 0, 0, 0], ["Tl", "4e", 0.2119, 0.0669, 0.7345], ["Tb", "2d", 0.5, 0, 0.5], ["Cl", "4e", 0.1627, 0.172, 0.4573], ["Cl", "4e", 0.2583, 0.729, 0.4253], ["Cl", "4e", 0.3919, 0.0579, 0.2708]]}}, "values": {"formation_energy_eV_per_atom": -2.05, "energy_above_hull_meV_per_atom": 31, "band_gap_eV": 4.69, "gap_is_direct": true, "least_direct_gap_eV": 4.69, "density_g_per_cm3": 4.47, "volume_Å3_per_atom": 30.42, "magnetic_order_without_4f_moments": "none", "formation_energy_with_spin_orbit_eV_per_atom": -2.013, "band_gap_with_spin_orbit_eV": 4.29, "least_direct_gap_with_spin_orbit_eV": 4.3, "dimensions_of_bonding": 3, "is_polar": false, "nearest_neighbours_Å": {"Tb–Cl": 2.65, "K–Cl": 3.02, "Tl–Cl": 3.09}, "neighbours": {"K": "6 Cl (2 at 3.02, 2 at 3.06 and 2 at 3.07 Å) [KCl₆ octahedron, angles 82 to 98°]", "Tl": "7 Cl at 3.09 to 3.52 Å [1 more Cl at 3.92 Å]", "Tb": "6 Cl at 2.65 Å [TbCl₆ octahedron]", "Cl1": "1 Tb at 2.65 Å, 1 K at 3.06 Å and 3 Tl (1 at 3.15, 1 at 3.42 and 1 at 3.52 Å)", "Cl2": "1 Tb at 2.65 Å, 1 K at 3.07 Å and 2 Tl at 3.24 and 3.36 Å", "Cl3": "1 Tb at 2.65 Å, 1 K at 3.02 Å and 2 Tl at 3.09 and 3.19 Å"}, "lowest_mixture_of_other_formulas": [{"formula": "K2TbCl5", "space_group": "Pnma", "share_of_atoms": 0.4, "formation_energy_eV_per_atom": -2.576, "structure_is_from": "the Materials Project"}, {"formula": "Tl2TbCl5", "space_group": "Pnma", "share_of_atoms": 0.4, "formation_energy_eV_per_atom": -2.017, "structure_is_from": "Alexandria"}, {"formula": "TlCl", "space_group": "Pm-3m", "share_of_atoms": 0.2, "formation_energy_eV_per_atom": -1.214, "structure_is_from": "the Materials Project"}], "energy_above_that_mixture_meV_per_atom": 31}, "notes_on_the_results": {"notes": ["Through its 7 Cl, Tl shares edges with 3 Tl and 3 Tb, and corners with 4 Tl and 1 Tb. Through its 6 Cl, Tb shares edges with 6 Tl, and corners with 2 Tl. That count leaves out K.", "The formation energy is relative to bcc K, hcp Tl, hcp Tb (with weak ferromagnetic 5d moments in r²SCAN+rVV10; another order or stacking of that metal may lie slightly lower) and Cl₂ molecules.", "Formation energies here have false steps from one lanthanide to the next. The energy above the hull mostly cancels these steps. These calculations overstate the lanthanides' contraction. In our r²SCAN tests against measured cells, insulators' volumes were typically 2% too large with Pr or Nd and 1 to 2% too small with Dy to Tm, against 0.5% too large with Y, La or Lu.", "No moments survive from a start with parallel spins.", "The band gap is direct, at Γ.", "The earlier builds can't add it with PAW files that hold 4f electrons in the core. The two runs' gaps are 4.29 eV with the coupling and 4.68 eV without it, and the gap that is given adds that change to the ground state's own."], "on_the_method": {"known_error": "On compounds with a large volume per atom in our tests, it missed measured formation enthalpies by 0.06 eV per atom and volumes by 1.7% on average. Its competing phases and elements may have used any of our builds. Put on one zero, their energies agreed within 0.13 meV per atom in nine of ten, but about one magnetic run in fifty ended in another state."}}, "run_times": {"relaxation_and_ground_state": ["The learned potential PET-OMat, first guess at the structure, which DFT may not use (20 atoms): 9 s on 4 vCPUs (AMD EPYC).", "Our DFT code, r²SCAN+rVV10 single point (20 atoms, 18 k-points, spin-polarised): 16 s on 16 vCPUs (Intel Xeon).", "Our DFT code, r²SCAN+rVV10 relaxation, 2 runs (20 atoms): 12 s (18 k-points, 7 steps) and 12 s (72 k-points, 2 steps) on 16 vCPUs (Intel Xeon).", "Our DFT code, r²SCAN+rVV10 single point with band energies, 2 runs (20 atoms, 24 k-points): 18 s (bands at 53 k-points) and 19 s (bands at 35 k-points) on 16 vCPUs (Intel Xeon).", "Our DFT code, r²SCAN+rVV10 single point with band energies (20 atoms, 12 k-points, bands at 12 k-points): 33 s on 16 vCPUs (Intel Xeon).", "Our DFT code, r²SCAN+rVV10+SOC single point with band energies (20 atoms, 12 k-points, bands at 12 k-points, with a search for the band edges over many further k-points): 72 s on 16 vCPUs (Intel Xeon).", "Together these used 49 vCPU-minutes."]}}